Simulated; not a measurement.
{"material": "amorphous La₅₅Y₁₇Ba₁₄Si₁₄ oxynitride with 44% N", "family": "amorphous high-κ oxides", "design": {"base": "La", "second": "Si", "second_percent": 14, "third": "Ba", "third_percent": 14, "fourth": "Y", "fourth_percent": 17, "nitrogen": 44}, "nominal_atomic_percent": {"Ba": 6.28, "La": 24.67, "N": 24.26, "O": 30.88, "Si": 6.28, "Y": 7.62}, "method": "One cell of this glass, which learned potentials quenched from the melt and DFT then relaxed. One cell's values scatter about the glass's. Springs kept the hot anions from pairing. So fast a quench leaves more disorder than a real glass has, and the composition may really crystallise or unmix. VASP then calculated the cells in r²SCAN+rVV10 at one k-point, without spin. A cell counts as relaxed if no force is over 0.15 eV/Å. A learned potential proposes how the ions follow a strain or a field, and directions in which it slides are pinned. That can leave one cell's modulus a fifth too high. The moduli are Voigt's averages, an upper bound. Neighbours are counted within 1.32 times the cation's usual distance to its three nearest anions, and their means are over the cations. The mean bond length averages each kind of bond's median. The formation energy is from the elements' crystals and molecules, whose runs had their own cutoff and k-meshes, with no correction. The electrons' responses are plain r²SCAN's. The spectrum is of independent electrons on a finer mesh, with the empty bands raised by HSE06's shift. Tauc's line is fitted where α is 30,000 to 200,000 per cm, and no gap is given where it ends well below the cells' lowest transitions. The index is at 633 nm, from ε∞ in a finite field, with that spectrum's dispersion.", "check_against_measurements": {"summary": "Against measurements on dense films and bulk glasses of oxides and oxynitrides, this method's mean error, and its root-mean-square error in a change, were: density 1% low and 5% (45 cases); Young's modulus 18% low and 21% (29 cases); index 1% high and 3% (34 cases); dielectric constant κ 3% low and 37% (76 cases); Tauc gap 13% low and 23% (31 cases, and 1 with no value). Over amorphous materials of all sorts, they were 1% high and 2% for 50 bond lengths, and 1% high and 13% for 53 coordination numbers. No formation energy or thermal conductivity was compared.", "properties": {"density": {"bar": "met", "least_change_taken_as_resolved": "12%"}, "Young's modulus": {"bar": "missed, with an error in a change of 21% (23% among films), against a bar of 11% and 64% for predicting no change", "least_change_taken_as_resolved": "26%"}, "refractive index": {"bar": "missed, with an error in a change of 4.1% among films, against a bar of 3.5% and 19% for predicting no change", "least_change_taken_as_resolved": "7%"}, "dielectric constant κ": {"bar": "missed, with an error in a change of 37% (45% among films), against a bar of 15% and 90% for predicting no change", "least_change_taken_as_resolved": "57%"}, "Tauc gap": {"bar": "missed, with an error in a change of 23%, against a bar of 9% and 39% for predicting no change", "least_change_taken_as_resolved": "26%"}, "mean bond length": {"bar": "missed, with an error in a change of 2.7% among films, against a bar of 2% and 22% for predicting no change", "least_change_taken_as_resolved": "4%"}, "mean coordination number": {"bar": "missed, with an error in a change of 13% (15% among films), against a bar of 10% and 69% for predicting no change", "least_change_taken_as_resolved": "17%"}}}, "known_limit": "In the comparison with measurements, five of nine films with much La or Zr had a calculated κ of 1.6 to 1.8 times the measured one, though two of LaLuO₃ had a third too little. So a rise in κ that comes from adding either may not be real.", "atoms_in_the_cell": {"Ba": 6, "La": 24, "N": 24, "O": 30, "Si": 6, "Y": 8}, "density_g_per_cm3": 5.493, "youngs_modulus_gpa": 73.796, "mean_coordination": 5.5, "mean_bond_length_angstrom": 2.428, "formation_energy_ev_per_atom": -2.54, "static_dielectric_constant": 21.025, "refractive_index": 2.269, "tauc_gap_ev": 2.873, "bulk_modulus_gpa": 69.891, "shear_modulus_gpa": 27.868, "electronic_dielectric_constant": 4.81, "hse06_gap_between_levels_at_gamma_ev": 2.612, "failures": [], "structure_from_the_learned_potential": {"cubic_cell_side_angstrom": 12.12, "positions_angstrom": {"Ba": [[0.73, 0.438, 6.233], [7.274, 1.275, 10.556], [1.381, 11.881, 10.17], [10.789, 10.497, 3.988], [8.896, 11.065, 8.364], [5.932, 5.421, 1.15]], "La": [[2.621, 6.775, 2.072], [0.478, 5.65, 4.619], [9.935, 11.691, 0.121], [8.116, 8.412, 2.106], [1.524, 0.208, 1.765], [3.124, 5.955, 6.943], [2.107, 3.603, 0.516], [4.544, 4.324, 9.921], [4.268, 9.061, 7.92], [10.767, 2.051, 3.673], [0.229, 8.579, 7.784], [9.172, 2.92, 6.835], [0.588, 3.732, 7.676], [3.591, 3.396, 4.052], [6.251, 10.812, 4.955], [5.572, 1.754, 7.241], [11.295, 2.547, 10.584], [4.881, 9.768, 1.294], [5.102, 1.403, 1.166], [1.43, 6.286, 10.303], [10.103, 5.528, 0.516], [6.841, 7.439, 9.791], [0.61, 8.938, 0.544], [2.16, 9.367, 4.353]], "N": [[9.968, 8.53, 8.128], [8.66, 10.621, 5.702], [6.557, 8.618, 12.104], [8.594, 6.155, 6.375], [4.331, 9.482, 5.518], [2.954, 5.837, 12.024], [0.524, 7.974, 2.921], [6.685, 3.57, 8.375], [5.765, 11.344, 11.572], [8.613, 10.22, 10.946], [9.081, 6.387, 10.25], [10.304, 0.951, 5.876], [9.921, 7.82, 3.95], [10.486, 7.911, 1.056], [8.504, 0.612, 3.808], [0.376, 0.468, 3.634], [6.19, 9.867, 9.47], [0.16, 8.432, 10.359], [5.326, 6.874, 7.825], [6.173, 11.4, 2.623], [2.418, 4.649, 8.821], [10.22, 3.914, 8.745], [7.509, 0.957, 6.408], [7.76, 1.145, 1.195]], "O": [[9.761, 0.831, 10.295], [6.977, 8.533, 4.411], [0.054, 6.23, 7.076], [0.723, 10.069, 6.002], [1.093, 1.634, 11.851], [10.393, 1.938, 1.072], [4.899, 5.267, 5.243], [0.021, 11.061, 0.321], [8.84, 10.776, 2.029], [0.523, 1.669, 8.705], [8.788, 3.365, 2.574], [10.765, 4.034, 5.061], [2.576, 10.015, 1.872], [4.425, 2.858, 11.659], [0.007, 4.644, 11.634], [1.878, 4.025, 5.705], [3.55, 10.638, 9.843], [4.782, 7.603, 2.484], [5.271, 0.375, 9.089], [7.691, 3.873, 5.182], [6.345, 5.412, 10.774], [8.588, 3.428, 11.974], [11.032, 5.742, 2.721], [4.988, 1.794, 5.015], [2.393, 7.773, 8.244], [8.198, 6.125, 2.103], [2.658, 7.086, 4.705], [3.071, 1.929, 2.124], [2.025, 4.705, 2.744], [5.56, 3.227, 2.535]], "Si": [[5.09, 11.133, 9.983], [6.938, 10.0, 11.145], [7.777, 11.991, 2.418], [8.792, 0.205, 5.5], [11.032, 7.461, 2.681], [8.844, 2.477, 1.201]], "Y": [[6.598, 5.235, 6.731], [8.209, 4.372, 9.97], [9.083, 5.361, 4.107], [10.037, 8.406, 10.485], [6.95, 2.343, 3.983], [10.064, 6.172, 8.012], [8.77, 8.341, 5.813], [5.059, 7.484, 4.651]]}}, "structure_relaxed_by_dft": {"cubic_cell_side_angstrom": 12.096, "positions_angstrom": {"Ba": [[0.819, 0.53, 6.202], [7.504, 1.056, 10.503], [1.2, 11.829, 10.113], [10.846, 10.409, 4.025], [9.008, 11.019, 8.303], [5.741, 5.443, 1.028]], "La": [[2.623, 6.85, 2.307], [0.465, 5.578, 4.67], [10.007, 11.529, 0.157], [8.02, 8.372, 2.177], [1.564, 0.172, 1.712], [3.18, 5.937, 6.988], [2.048, 3.686, 0.634], [4.565, 3.717, 9.769], [4.219, 9.196, 7.842], [10.795, 1.998, 3.653], [0.274, 8.526, 7.853], [9.216, 2.937, 6.793], [0.656, 3.741, 7.77], [3.595, 3.326, 4.084], [6.259, 10.878, 4.914], [5.706, 1.683, 7.15], [11.286, 2.543, 10.625], [4.854, 9.696, 1.31], [5.066, 1.404, 1.149], [1.526, 6.291, 10.338], [10.009, 5.528, 0.52], [6.594, 7.338, 9.746], [0.642, 8.797, 0.526], [2.148, 9.444, 4.423]], "N": [[9.969, 8.495, 8.099], [8.719, 10.574, 5.654], [6.358, 8.579, 11.847], [8.649, 6.081, 6.342], [4.299, 9.633, 5.458], [2.735, 6.062, 0.174], [0.463, 7.991, 3.016], [6.748, 3.553, 8.186], [5.613, 11.373, 11.556], [8.466, 10.269, 10.929], [8.859, 6.408, 10.191], [10.366, 0.939, 5.794], [9.804, 7.778, 3.908], [10.433, 7.9, 1.052], [8.45, 0.615, 3.82], [0.426, 0.418, 3.588], [6.1, 10.163, 9.316], [0.063, 8.359, 10.343], [5.366, 7.097, 7.396], [6.211, 11.29, 2.577], [2.542, 4.573, 8.923], [10.145, 3.897, 8.773], [7.654, 0.877, 6.545], [7.753, 1.124, 1.194]], "O": [[10.04, 0.631, 10.27], [6.96, 8.529, 4.433], [0.098, 6.171, 7.146], [0.808, 10.126, 6.169], [1.127, 1.669, 11.845], [10.409, 1.799, 1.04], [4.846, 5.178, 5.191], [0.105, 10.941, 0.317], [8.879, 10.73, 2.07], [0.534, 1.675, 8.661], [8.867, 3.376, 2.464], [10.77, 4.014, 5.008], [2.573, 9.944, 1.898], [4.291, 3.042, 11.865], [12.052, 4.638, 11.63], [1.878, 3.925, 5.773], [3.452, 10.872, 9.601], [4.842, 7.616, 2.568], [5.118, 0.825, 9.334], [7.694, 3.869, 5.088], [6.106, 5.245, 10.562], [8.669, 3.302, 11.841], [11.001, 5.732, 2.695], [5.134, 1.674, 4.916], [2.487, 7.734, 8.361], [8.103, 6.094, 2.046], [2.626, 7.157, 4.915], [3.06, 1.914, 2.166], [2.013, 4.696, 2.881], [5.529, 3.277, 2.476]], "Si": [[4.968, 11.372, 9.94], [6.772, 10.037, 11.011], [7.791, 11.939, 2.409], [8.849, 0.182, 5.481], [10.972, 7.451, 2.681], [8.882, 2.407, 1.145]], "Y": [[6.618, 5.216, 6.596], [8.14, 4.333, 9.902], [9.083, 5.349, 4.043], [9.894, 8.393, 10.463], [6.976, 2.409, 3.811], [10.041, 6.16, 8.026], [8.714, 8.306, 5.825], [5.064, 7.539, 4.81]]}}, "run_times": ["melt and quench on the learned potential PET-MAD-S 1.6 (with VASP's single points, to correct its pressure), 6 runs (96 to 103 atoms): 5,694 to 10,127 s each on 4 vCPUs (AMD EPYC, Intel Xeon).", "r²SCAN+rVV10 relaxation in VASP, 6 runs (96 to 103 atoms): 835 to 2,239 s each on 16 vCPUs (AMD EPYC, Intel Xeon).", "r²SCAN response to a field in VASP, 4 runs (96 to 100 atoms): 2,710 to 8,497 s each on 16 vCPUs (AMD EPYC, Intel Xeon).", "r²SCAN+rVV10 force constants in VASP, 4 runs (96 to 100 atoms): 939 to 2,131 s each on 16 vCPUs (AMD EPYC, Intel Xeon).", "r²SCAN+rVV10 elastic constants in VASP, 6 runs (96 to 103 atoms): 1,386 to 2,981 s each on 16 vCPUs (AMD EPYC, Intel Xeon).", "HSE06 levels in VASP, 4 runs (96 to 100 atoms): 448 to 602 s each on 16 vCPUs (AMD EPYC, Intel Xeon).", "r²SCAN optical spectrum in VASP, 4 runs (96 to 100 atoms): 1,304 to 3,119 s each on 16 vCPUs (AMD EPYC, Intel Xeon)."]}